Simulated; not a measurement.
{"formula": "Ag2CuO2", "space_group": "Immm", "property": "altermagnetism and spin splitting", "method": {"name": "r²SCAN+U (U = 3 eV on Cu)", "program": "dft", "known_error": "Its classing of a given order agreed with a second analysis for all 137 antiferromagnets in our tests, so it is as sure as the calculated order and structure."}, "notes": ["These values belong to the calculated collinear order, which may well not be the real one, and another order would have others.", "In the calculated order, spins are opposed in half of the Cu–Cu pairs at 2.92 Å. The real crystal's pattern can be another.", "The remaining notes are on the crystal's structure and ground state.", "r²SCAN+U can choose the wrong magnetic order, or give one to a crystal that really has none."], "caution": "The crystal's structure or ground state is in some doubt; see the notes after the results.", "values": {"is_altermagnet": false, "largest_spin_moment_within_a_sphere_μB": 0.59}, "structure": {"cell": {"a": 2.919, "b": 4.425, "c": 10.011}, "sites": [["Ag", "4i", 0, 0, 0.3518], ["Cu", "2a", 0, 0, 0], ["O", "4j", 0.5, 0, 0.1315]], "relaxed_in": "r²SCAN+U (U = 3 eV on Cu)", "starting_structure": "a calculated one from the Materials Project"}, "ground_state": {"method": "r²SCAN+U", "program": "dft", "energy_above_hull_meV_per_atom": 49, "magnetic_order": "antiferromagnetic"}, "notes_on_the_results": {"notes": ["It isn't an altermagnet, since a translation takes one spin's atoms to the other's, which makes the two spins' bands the same at every k-point. None of the orders that were searched is one.", "The remaining notes are on the crystal's structure and ground state.", "The crystal comes out as a metal with its U, which suits insulators: a U favours moments, and an order of charges or orbitals that would open a gap can be missed."]}}